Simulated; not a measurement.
{"series": "The ions of Hf(EtCp)(NMe2)ₙ, in the gas", "what_changes": "the number of NMe2 ligands, n", "about": "These values are gathered from the members' own records, and the series may have further members that aren't given here. A pair of members is compared in the methods that have both. The methods disagree on it if two put it in opposite orders, each by more than any stated margin, and it's otherwise too close to tell if one is within that margin. Signs are counted likewise. A percentage is null where the mean size is within the margin. Agreement between methods doesn't show that they're right.", "quantities": [{"quantity": "the vertical ionisation energy, in eV", "methods_and_checks": ["Single points in PySCF, in a triple-zeta basis with diffuse functions (quadruple zeta for CCSD(T)), on ωB97X-D3(BJ) structures, with a shared spin–orbit shift and, unless the value is vertical, zero-point energy. A member may never have been made. The check that follows covers only the members that are marked as within it. On 24 measured vertical ionisation energies of transition metals' compounds (d⁰ and d¹⁰ halides and oxides, metallocenes and two carbonyls), ωB97M-V is off by a mean of 0.22 eV (2.3%), which passes the limit of 5% that was set beforehand, as do its trends."], "members": [{"member": "Hf(EtCp)", "note": "In ωB97M-V, Hf(EtCp)⁺ at the neutral's structure is a mixture of spins (⟨S²⟩ is 0.55, against 0.00 for a pure singlet), and no energy is corrected for that. In the reference determinant of CCSD(T), Hf(EtCp) is a mixture of spins (⟨S²⟩ is 0.96, against 0.75 for a pure doublet), which makes CCSD(T) and B2GP-PLYP-D3(BJ) less sure.", "ωB97M-V": 5.88, "PBE0-D3(BJ)": 5.82, "r²SCAN-D4": 5.81, "B2GP-PLYP-D3(BJ)": 5.82, "CCSD(T)": 6.06}, {"member": "Hf(EtCp)(NMe2)", "note": "In ωB97M-V, Hf(EtCp)(NMe2) is a mixture of spins (⟨S²⟩ is 0.30, against 0.00 for a pure singlet), and no energy is corrected for that.", "ωB97M-V": 5.99, "PBE0-D3(BJ)": 5.88, "r²SCAN-D4": 5.99, "B2GP-PLYP-D3(BJ)": 5.81}, {"member": "Hf(EtCp)(NMe2)2", "ωB97M-V": 5.33, "PBE0-D3(BJ)": 5.34, "r²SCAN-D4": 5.43, "B2GP-PLYP-D3(BJ)": 5.27}, {"member": "Hf(EtCp)(NMe2)3", "ωB97M-V": 7.12, "PBE0-D3(BJ)": 6.74, "r²SCAN-D4": 6.5, "B2GP-PLYP-D3(BJ)": 7.06}], "agreement": {"margin": 0.05, "all methods": {"on_each_member's_sign": {"agree": 4, "disagree": 0}, "on_each_pair's_order": {"agree": 5, "disagree": 0, "too_close_to_tell": 1}}, "PBE0-D3(BJ) against ωB97M-V": {"on_each_member's_sign": {"agree": 4, "disagree": 0}, "on_each_pair's_order": {"agree": 6, "disagree": 0}, "mean_difference": -0.135, "mean_absolute_difference_as_percent_of_the_mean_size": 2.3, "mean_absolute_difference_in_changes_between_members_as_percent_of_their_mean_size": 22.3}, "r²SCAN-D4 against ωB97M-V": {"on_each_member's_sign": {"agree": 4, "disagree": 0}, "on_each_pair's_order": {"agree": 6, "disagree": 0}, "mean_difference": -0.148, "mean_absolute_difference_as_percent_of_the_mean_size": 3.2, "mean_absolute_difference_in_changes_between_members_as_percent_of_their_mean_size": 40.7}, "B2GP-PLYP-D3(BJ) against ωB97M-V": {"on_each_member's_sign": {"agree": 4, "disagree": 0}, "on_each_pair's_order": {"agree": 5, "disagree": 0, "too_close_to_tell": 1}, "mean_difference": -0.09, "mean_absolute_difference_as_percent_of_the_mean_size": 1.5, "mean_absolute_difference_in_changes_between_members_as_percent_of_their_mean_size": 6.6}}}, {"quantity": "the adiabatic ionisation energy, in eV", "methods_and_checks": ["Single points in PySCF, in a triple-zeta basis with diffuse functions (quadruple zeta for CCSD(T)), on ωB97X-D3(BJ) structures, with a shared spin–orbit shift and, unless the value is vertical, zero-point energy. A member may never have been made. Each ion has the lowest form that any start reached. Other isomers weren't searched for, and may lie lower. The check that follows covers only the members that are marked as within it. On 23 measured adiabatic ionisation energies of transition metals' compounds (small oxides, carbonyls, Cp compounds and three monofluorides), ωB97M-V is off by a mean of 0.22 eV (2.9%), which passes the limit of 5% that was set beforehand, as do its trends."], "members": [{"member": "Hf(EtCp)", "note": "The methods disagree on the spin of Hf(EtCp)⁺: the triplet is lower in PBE0-D3(BJ) and r²SCAN-D4, by up to 0.08 eV. The relaxed Hf(EtCp)⁺ is taken as the singlet in every method. In the reference determinant of CCSD(T), Hf(EtCp) is a mixture of spins (⟨S²⟩ is 0.96, against 0.75 for a pure doublet), which makes CCSD(T) and B2GP-PLYP-D3(BJ) less sure. Its own record has more doubts.", "ωB97M-V": 5.83, "PBE0-D3(BJ)": 5.75, "r²SCAN-D4": 5.75, "B2GP-PLYP-D3(BJ)": 5.78, "CCSD(T)": 6.03}, {"member": "Hf(EtCp)(NMe2)", "note": "Hf(EtCp)(NMe2)⁺ has 2 new Hf–C contacts at a bonding distance (2.61, 2.67 Å) and 1 new Hf–H contact at a bonding distance (2.32 Å). So this value isn't comparable with an intact ion's. In ωB97M-V, Hf(EtCp)(NMe2) is a mixture of spins (⟨S²⟩ is 0.30, against 0.00 for a pure singlet), and no energy is corrected for that.", "ωB97M-V": 5.19, "PBE0-D3(BJ)": 5.0, "r²SCAN-D4": 4.92, "B2GP-PLYP-D3(BJ)": 5.02}, {"member": "Hf(EtCp)(NMe2)2", "note": "Hf(EtCp)(NMe2)2⁺ has 1 new Hf–C contact at a bonding distance (2.71 Å). So this value isn't comparable with an intact ion's.", "ωB97M-V": 4.87, "PBE0-D3(BJ)": 4.89, "r²SCAN-D4": 4.91, "B2GP-PLYP-D3(BJ)": 4.81}, {"member": "Hf(EtCp)(NMe2)3", "ωB97M-V": 6.68, "PBE0-D3(BJ)": 6.47, "r²SCAN-D4": 6.35, "B2GP-PLYP-D3(BJ)": 6.63}], "agreement": {"margin": 0.05, "all methods": {"on_each_member's_sign": {"agree": 4, "disagree": 0}, "on_each_pair's_order": {"agree": 5, "disagree": 0, "too_close_to_tell": 1}}, "PBE0-D3(BJ) against ωB97M-V": {"on_each_member's_sign": {"agree": 4, "disagree": 0}, "on_each_pair's_order": {"agree": 6, "disagree": 0}, "mean_difference": -0.115, "mean_absolute_difference_as_percent_of_the_mean_size": 2.2, "mean_absolute_difference_in_changes_between_members_as_percent_of_their_mean_size": 13.2}, "r²SCAN-D4 against ωB97M-V": {"on_each_member's_sign": {"agree": 4, "disagree": 0}, "on_each_pair's_order": {"agree": 5, "disagree": 0, "too_close_to_tell": 1}, "mean_difference": -0.16, "mean_absolute_difference_as_percent_of_the_mean_size": 3.2, "mean_absolute_difference_in_changes_between_members_as_percent_of_their_mean_size": 21.4}, "B2GP-PLYP-D3(BJ) against ωB97M-V": {"on_each_member's_sign": {"agree": 4, "disagree": 0}, "on_each_pair's_order": {"agree": 6, "disagree": 0}, "mean_difference": -0.0825, "mean_absolute_difference_as_percent_of_the_mean_size": 1.5, "mean_absolute_difference_in_changes_between_members_as_percent_of_their_mean_size": 6.1}}}, {"quantity": "the adiabatic electron affinity, in eV", "methods_and_checks": ["Single points in PySCF, in a triple-zeta basis with diffuse functions (quadruple zeta for CCSD(T)), on ωB97X-D3(BJ) structures, with a shared spin–orbit shift and, unless the value is vertical, zero-point energy. A member may never have been made. Each ion has the lowest form that any start reached. Other isomers weren't searched for, and may lie lower. The check that follows covers only the members that are marked as within it. On 36 measured adiabatic electron affinities of transition metals' compounds (mostly oxides and carbonyls, with only two halides), ωB97M-V is off by a mean of 0.20 eV (9.8%), which passes the limit of 12% that was set beforehand, as do its trends."], "members": [{"member": "Hf(EtCp)", "note": "In the reference determinant of CCSD(T), Hf(EtCp) is a mixture of spins (⟨S²⟩ is 0.96, against 0.75 for a pure doublet), which makes CCSD(T) and B2GP-PLYP-D3(BJ) less sure. The singlet of Hf(EtCp)⁻ lies too close to its triplet to be sure of its spin. Its own record has more doubts.", "ωB97M-V": 0.22, "PBE0-D3(BJ)": 0.48, "r²SCAN-D4": 0.53, "B2GP-PLYP-D3(BJ)": 0.3, "CCSD(T)": 0.4}, {"member": "Hf(EtCp)(NMe2)", "note": "In ωB97M-V, Hf(EtCp)(NMe2) is a mixture of spins (⟨S²⟩ is 0.30, against 0.00 for a pure singlet), and no energy is corrected for that. In the reference determinant of B2GP-PLYP-D3(BJ), Hf(EtCp)(NMe2)⁻ is a mixture of spins (⟨S²⟩ is 0.93, against 0.75 for a pure doublet), which makes B2GP-PLYP-D3(BJ) less sure.", "ωB97M-V": 0.24, "PBE0-D3(BJ)": 0.31, "r²SCAN-D4": 0.37, "B2GP-PLYP-D3(BJ)": 0.33}, {"member": "Hf(EtCp)(NMe2)2", "note": "Hf(EtCp)(NMe2)2⁻ holds its electron so weakly that more diffuse functions might bind it markedly more.", "ωB97M-V": 0.02, "PBE0-D3(BJ)": 0.07, "r²SCAN-D4": 0.1, "B2GP-PLYP-D3(BJ)": 0.19}, {"member": "Hf(EtCp)(NMe2)3", "note": "The lowest form found of Hf(EtCp)(NMe2)3⁻ doesn't hold its electron in ωB97M-V."}], "agreement": {"margin": 0.05, "all methods": {"on_each_member's_sign": {"agree": 2, "disagree": 0, "too_close_to_tell": 1}, "on_each_pair's_order": {"agree": 2, "disagree": 0, "too_close_to_tell": 1}}, "PBE0-D3(BJ) against ωB97M-V": {"on_each_member's_sign": {"agree": 2, "disagree": 0, "too_close_to_tell": 1}, "on_each_pair's_order": {"agree": 2, "disagree": 0, "too_close_to_tell": 1}, "mean_difference": 0.127, "mean_absolute_difference_as_percent_of_the_mean_size": 79.2, "mean_absolute_difference_in_changes_between_members_as_percent_of_their_mean_size": 95.5}, "r²SCAN-D4 against ωB97M-V": {"on_each_member's_sign": {"agree": 2, "disagree": 0, "too_close_to_tell": 1}, "on_each_pair's_order": {"agree": 2, "disagree": 0, "too_close_to_tell": 1}, "mean_difference": 0.173, "mean_absolute_difference_as_percent_of_the_mean_size": 108.3, "mean_absolute_difference_in_changes_between_members_as_percent_of_their_mean_size": 104.5}, "B2GP-PLYP-D3(BJ) against ωB97M-V": {"on_each_member's_sign": {"agree": 2, "disagree": 0, "too_close_to_tell": 1}, "on_each_pair's_order": {"agree": 2, "disagree": 0, "too_close_to_tell": 1}, "mean_difference": 0.113, "mean_absolute_difference_as_percent_of_the_mean_size": 70.8, "mean_absolute_difference_in_changes_between_members_as_percent_of_their_mean_size": 40.9}}}, {"quantity": "the peak of the total cross section for ionisation by electrons, in Å²", "methods_and_checks": ["The binary-encounter-Bethe (BEB) model, on PySCF's Hartree–Fock orbitals with its threshold moved to DFT's ionisation energy, or on G₀W₀'s levels from ωB97X-D3(BJ). Both have core potentials beyond Ne. On 1 measured peak cross section of a transition metal's compound, BEB on Hartree–Fock's levels is off by 0.30 Å² (2.0%), but that is too few to judge."], "members": [{"member": "Hf(EtCp)", "note": "In the reference determinant of CCSD(T), Hf(EtCp) is a mixture of spins (⟨S²⟩ is 0.96, against 0.75 for a pure doublet), which makes CCSD(T) and B2GP-PLYP-D3(BJ) less sure.", "BEB on Hartree–Fock's levels": 22.3, "BEB on G₀W₀'s levels": 24.9}, {"member": "Hf(EtCp)(NMe2)", "note": "In ωB97M-V, Hf(EtCp)(NMe2) is a mixture of spins (⟨S²⟩ is 0.30, against 0.00 for a pure singlet), and no energy is corrected for that.", "BEB on Hartree–Fock's levels": 29.6, "BEB on G₀W₀'s levels": 33.6}, {"member": "Hf(EtCp)(NMe2)2", "BEB on Hartree–Fock's levels": 36.4, "BEB on G₀W₀'s levels": 42.0}, {"member": "Hf(EtCp)(NMe2)3", "BEB on Hartree–Fock's levels": 43.3, "BEB on G₀W₀'s levels": 50.3}], "agreement": {"BEB on G₀W₀'s levels against BEB on Hartree–Fock's levels": {"on_each_member's_sign": {"agree": 4, "disagree": 0}, "on_each_pair's_order": {"agree": 6, "disagree": 0}, "mean_difference": 4.8, "mean_absolute_difference_as_percent_of_the_mean_size": 14.6, "mean_absolute_difference_in_changes_between_members_as_percent_of_their_mean_size": 21.2}}}, {"quantity": "the mean static electronic polarisability, in Å³", "methods_and_checks": ["ωB97M-V without its VV10 term, in PySCF, with all electrons in x2c-TZVPPall and diffuse functions. The polarisability is the electronic part alone, from the dipole in small static fields. The check that follows covers only the members that are marked as within it. On 16 measured polarisabilities (of hydrides, halides, three metallocenes and OsO4), ωB97M-V is off by a mean of 0.31 Å³ (3.6%), which passes the limit of 6% that was set beforehand, as do its trends."], "members": [{"member": "Hf(EtCp)", "note": "In the reference determinant of CCSD(T), Hf(EtCp) is a mixture of spins (⟨S²⟩ is 0.96, against 0.75 for a pure doublet), which makes CCSD(T) and B2GP-PLYP-D3(BJ) less sure.", "ωB97M-V": 24.6}, {"member": "Hf(EtCp)(NMe2)", "note": "In ωB97M-V, Hf(EtCp)(NMe2) is a mixture of spins (⟨S²⟩ is 0.30, against 0.00 for a pure singlet), and no energy is corrected for that.", "ωB97M-V": 25.8}, {"member": "Hf(EtCp)(NMe2)2", "ωB97M-V": 28.8}, {"member": "Hf(EtCp)(NMe2)3", "ωB97M-V": 32.7}]}]}